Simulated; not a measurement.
{"material": "amorphous Hf₆₂Sc₃₈ oxide", "nominal_atomic_percent": {"Hf": 22.06, "O": 64.41, "Sc": 13.52}, "how_its_cells_were_made": "The learned potential PET-MAD-S 1.6 cooled 6 melts of about 103 atoms (starting temperature 4300 to 4500 K) at 96 to 290 K/ps, with its pressure corrected to DFT's, to 45% of their starting temperature, and then to 300 K in a few ps. VASP, in r²SCAN+rVV10 without spin, then relaxed each glass's atoms and volume at 0 K. Springs kept the hot anions from pairing. So fast a quench leaves more disorder than a real glass has, and the composition may really crystallise or unmix.", "cell": "Number 1 of 6. One cell's values scatter about the glass's.", "atoms_in_the_cell": {"Hf": 22, "O": 65, "Sc": 14}, "structure": {"method": "A learned potential's quench, last relaxed in r²SCAN+rVV10 by our DFT code.", "cubic_cell_side_angstrom": 10.653, "positions_angstrom": {"Hf": [[2.9, 2.8, 8.02], [1.54, 7.11, 2.07], [2.61, 5.41, 5.12], [5.49, 3.33, 4.8], [8.73, 2.15, 5.45], [8.76, 0.19, 8.5], [6.12, 2.5, 8.31], [1.91, 2.35, 4.31], [10.01, 6.21, 10.27], [1.41, 3.8, 0.6], [5.37, 7.78, 4.69], [10.22, 4.63, 3.21], [7.69, 5.19, 6.57], [0.74, 0.72, 6.68], [4.1, 10.58, 5.86], [0.37, 8.12, 5.0], [4.11, 1.97, 1.01], [1.79, 8.09, 7.9], [3.66, 7.71, 10.31], [6.01, 0.17, 3.35], [9.49, 9.39, 0.79], [4.5, 5.4, 1.73]], "O": [[10.62, 2.29, 0.38], [5.82, 9.42, 5.94], [8.6, 4.55, 0.15], [7.0, 6.7, 5.19], [4.55, 3.83, 8.8], [6.85, 8.92, 3.62], [1.51, 8.68, 3.51], [3.01, 0.38, 0.39], [2.07, 0.76, 8.29], [7.29, 1.58, 6.98], [7.54, 3.76, 5.06], [0.3, 6.85, 8.58], [5.62, 4.09, 6.6], [6.36, 6.36, 8.0], [10.21, 10.0, 9.65], [8.36, 5.42, 2.87], [10.56, 6.68, 3.57], [3.31, 3.72, 1.46], [3.38, 9.35, 7.21], [5.9, 4.28, 0.66], [0.29, 4.47, 9.42], [9.43, 3.67, 6.95], [3.29, 6.85, 8.55], [0.95, 3.1, 2.58], [1.46, 6.8, 6.12], [5.63, 4.4, 3.16], [1.63, 2.51, 6.44], [8.24, 6.97, 9.77], [4.27, 9.64, 3.94], [0.72, 9.3, 6.64], [7.97, 9.23, 7.58], [2.42, 2.63, 9.97], [4.23, 6.47, 5.71], [9.4, 6.18, 6.28], [5.24, 1.37, 9.93], [5.08, 8.99, 9.49], [5.15, 1.39, 4.75], [3.02, 8.4, 1.47], [7.69, 0.78, 4.37], [3.14, 1.4, 2.77], [8.56, 0.39, 1.6], [8.32, 8.01, 1.73], [7.72, 9.66, 10.17], [6.03, 1.84, 2.01], [3.47, 3.61, 4.72], [0.3, 5.34, 1.41], [10.35, 1.55, 8.45], [9.38, 0.39, 6.47], [7.82, 1.71, 9.56], [2.28, 9.05, 9.58], [2.73, 6.04, 0.56], [9.23, 8.77, 4.69], [2.79, 5.91, 3.18], [0.15, 7.76, 0.68], [5.3, 7.02, 2.81], [0.53, 10.48, 1.56], [5.63, 10.06, 1.49], [2.27, 0.46, 5.14], [10.61, 1.59, 4.61], [2.58, 4.67, 7.15], [4.4, 1.44, 7.42], [8.97, 2.97, 3.02], [7.48, 4.07, 8.47], [5.46, 6.77, 0.26], [0.78, 4.41, 4.86]], "Sc": [[2.58, 10.1, 2.42], [6.88, 8.21, 8.81], [4.48, 5.53, 7.62], [7.35, 3.89, 2.07], [8.35, 7.26, 3.65], [10.12, 1.49, 2.27], [7.83, 9.79, 5.64], [1.06, 0.72, 10.12], [6.91, 5.37, 9.94], [6.89, 0.64, 0.41], [9.34, 3.19, 9.24], [0.25, 5.15, 7.1], [3.82, 10.5, 9.06], [6.34, 8.22, 1.55]]}}, "density": {"method": "The volume that VASP's r²SCAN+rVV10 gave after the learned potential's quench.", "known_error": "It was 4% from the measured density (root mean square) in 45 oxide glasses and dense films.", "g_per_cm3": 7.69}, "thermal_conductivity": {"method": "Calculated by the harmonic theory of Allen and Feldman, in r²SCAN+rVV10 without spin, by our plane-wave PAW DFT code. That relaxed the cell's atoms again at its volume, to 0.003 eV/Å, and found its force constants by perturbation theory, at 500 eV and Γ. They were interpolated to 4×4×4 wavevectors, with the long-ranged forces of the Born charges. A mode's diffusivity sums its couplings to the others by the heat flux, and we gave that sum's delta function a Gaussian's standard deviation of 1.2 meV, which is four spacings of the lower half of the modes. The modes have Bose–Einstein statistics, and the structure is frozen at every temperature. Anharmonicity, the long free paths of sound waves, any electrons' heat and a film's interfaces are left out.", "known_error": "It usually reads low, and it failed its check on films. For about 55 bulk oxide glasses at room temperature, it gave a median 0.8 of the measured value, and 0.65 to 1.1 for eight in ten. About a quarter of those were measured as diffusivities, which we multiplied by our own heat capacities. For 19 oxide and nitride films the median was 0.8 too, but that range was 0.5 to 1.6, and it predicted the changes between one laboratory's films no better than assuming none. In–Zn and In–Ga–Zn oxides read 0.45 to 0.75, and no oxide of Hf or Zr could be checked. Other temperatures are nearly unchecked, and the cold values can be much lower still, as Si₃N₄'s was at 100 K.", "at_300_k_w_per_m_k": 0.92, "along_x_y_and_z_at_300_k_w_per_m_k": [0.932, 0.915, 0.912], "by_temperature_w_per_m_k": {"100 K": 0.422, "150 K": 0.607, "200 K": 0.748, "250 K": 0.848, "300 K": 0.92, "400 K": 1.01, "500 K": 1.06, "600 K": 1.08}}, "dielectric_response": {"method": "Perturbation theory in r²SCAN+rVV10 by our DFT code, on a shifted 2×2×2 mesh, with the ions' part from the harmonic modes at Γ. One soft mode can dominate that part in a cell.", "known_error": "These weren't themselves checked against measurements. In 356 oxide cells both constants were a median 2% above those of a method in VASP, whose static constant erred by about 25% against measured oxides. That one was 1.6 to 1.8 times too high for five of nine films with much La or Zr, and only 0.4 to 0.6 of the four highest measured constants, those of Nb₂O₅, SrTa₂O₆, LaLuO₃ and a bismuth borate.", "electronic_dielectric_constant": 4.44, "static_dielectric_constant": 20.9, "mean_born_charges_e": {"Hf": 4.97, "O": -2.5, "Sc": 3.8}}, "notes_on_the_results": {"remarks": ["1 of the 6 melts showed Bragg peaks at first, and ended amorphous only when cooled again, faster."]}, "run_times": ["r²SCAN+rVV10 relaxation, perturbation theory with a field and Allen–Feldman sums in our DFT code (101 atoms): 833 s on 16 vCPUs (AMD EPYC)."]}